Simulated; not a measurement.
{"formula": "InAs", "space_group": "F-43m", "property": "point defect", "of": {"defect": "Bi on In's site"}, "method": {"name": "r²SCAN+rVV10 supercell at one k-point, searched from several starting structures in PBEsol, corrected for its size, and set against HSE06's band edges, with the energies of the states that are stable or nearly so from a larger supercell of 128 atoms", "program": "VASP 6.6.1, with our DFT code for the band edges and the permittivity, and pydefect 0.10.1 for the correction", "known_error": "This sort of defect wasn't checked systematically, but donors' levels deeper than 0.1 eV were 0.4 eV from measured ones on average, and anion vacancies' 0.6 eV; formation energies were 0.5 eV off for Schottky and Frenkel pairs, nearly all in halides, and a like calculation of neutral oxygen vacancies was 0.8 eV off; those tests had no larger supercell. This method failed a later check on impurities in Ge, which was that check's only host with a gap under 1 eV. It missed 7 of 21 measured levels, and we allowed at most a fifth. With each missed one put at a band edge, it was off by 24% of the gap on average, and a guess of mid-gap by 23%. That leaves out 9 more, which it hadn't settled or hadn't been run for."}, "caution": "Some of these results are doubtful; see the notes after them.", "structure": {"cell": {"a": 6.082}, "sites": [["In", "4a", 0, 0, 0], ["As", "4c", 0.25, 0.25, 0.25]], "relaxed_in": "r²SCAN+rVV10", "starting_structure": "a measured one from the Crystallography Open Database"}, "values": {"host_band_gap_eV": 0.43, "stable_charges": [2, 1, 0], "further_charges_may_be_stable": true, "transition_levels": [{"charges": "+2/+1", "above_valence_band_eV": 0.03, "below_conduction_band_eV": 0.39}, {"charges": "+1/0", "above_valence_band_eV": null, "below_conduction_band_eV": null}], "formation_energy_with_fermi_level_at_valence_band_top_eV": {"+2": 0.66, "+1": 0.69, "0": null}, "formation_energy_with_fermi_level_in_mid_gap_eV": 0.9, "growth_for_these_energies": {"favours_the_defect": "most", "chemical_potentials_from_elements_at_0_K_eV": {"Bi": -0.09, "In": -0.72}, "in_equilibrium_with": ["solid BiAs (structure by analogy)"]}, "unpaired_electrons": {"+2": 0, "+1": 1}}, "ground_state": {"method": "r²SCAN+rVV10", "program": "our DFT code", "energy_above_hull_meV_per_atom": 0, "magnetic_order": "none"}, "notes_on_the_results": {"notes": ["Charges from +2 to 0 were calculated, in a supercell of 54 atoms whose images lie 12.9 Å apart. There, at one mean-value k-point, away from Γ, VASP relaxed ten defect structures with PBEsol, and then, with r²SCAN+rVV10, the best at each charge that the defect held. A relaxation stops, often at its first step in the second functional, once it is predicted to gain under 4 meV more in the first or 8 meV in the second, and that gain is counted. One that runs out of steps may have up to 50 meV left. The size correction (after Kumagai and Oba) uses a static permittivity of 14.9, from our DFT code's perturbation theory with r²SCAN. That functional gives this crystal a direct gap of only 0.15 eV, so the permittivity is a rough one, from a coarse k-mesh that avoids the points of high symmetry.", "Aligned by the mean electrostatic potential, HSE06's valence-band top lies 0.14 eV below r²SCAN+rVV10's, and its conduction-band bottom 0.16 eV above r²SCAN+rVV10's, whose gap is 0.13 eV with the supercell's settings. Unless it is said below, a deep level stays put while those edges move, so its depth changes by that edge's shift.", "With r²SCAN+rVV10, VASP also relaxed the states that are stable or nearly so in a larger supercell, of 128 atoms whose images lie 17.2 Å apart, and corrected them likewise. That changed their energies by −0.01 eV at +2, 0.00 eV at +1 and +0.02 eV at 0. The results include those changes, while the structures and any other state's energy are the first cell's. Counting from the valence-band top, the first cell alone gave (+2/+1) at 0.02 eV; (+1/0) not settled.", "The level (+1/0) isn't given: a further electron may well be held like the one before it, but this method can't show how deeply. It isn't known whether the defect can turn negative.", "At a charge of +2, it has 4 As at 2.73 Å, where In had 4 As at 2.63 Å. At a charge of +1, with one unpaired electron and 76% of the atoms' spin on four As, it has 4 As at 2.77 Å, where In had 4 As at 2.63 Å.", "Spin–orbit coupling is left out, and could move a level in the 6p shell of Bi by half an eV or more, though hardly one in its 6s shell. That near the valence-band top, and at so high a charge, (+2/+1) may not lie in the gap at all, given the error of the correction for the cell's size. Not every starting structure settled in the search for a distortion that traps an electron at a charge of +2, so a lower state at a charge of +1 may have been missed.", "These further numbers aren't settled. By r²SCAN+rVV10's own states, at +2, +1 and 0, (+1/0) lies 0.07 eV inside the conduction band. At a charge of +1 the search for a trapped electron found one that is bound by 0.41 eV, but only 16% of it lies on its leading atom.", "These numbers aren't settled, and are only for information. With the Fermi level at the valence-band top, the formation energy came out at 1.11 eV or less at a charge of 0. A bound isn't a run's energy, but that of the next charge with a weakly bound carrier added.", "The level (+2/+1) lies inside r²SCAN's own valence band, and would leave the gap if it moved with that edge to HSE06's. Only the nearest neighbours are listed, so longer bonds may be left out.", "The functionals r²SCAN+rVV10, HSE06 and DD-RSH-CAM agree that this defect can turn positive (a donor level), and that it is stable at a charge of +2, +1 and 0. A level counts here however deep it is, and needn't dope the crystal. Further charges may be stable in each. The one level that can be compared is (+2/+1): r²SCAN+rVV10, HSE06 and DD-RSH-CAM put it 7%, 51% and 47% of the way up their gaps, and differ by 44% of the gap. Levels that aren't settled in r²SCAN+rVV10, HSE06 or DD-RSH-CAM are left out of this comparison, and the functionals may differ more on those. These results aren't independent: each hybrid starts from r²SCAN+rVV10's structures and spins and tries no other charge, and r²SCAN+rVV10 takes HSE06's band edges.", "Across a series of dopants on In's site in this crystal, r²SCAN+rVV10 and HSE06 only partly agree on the trend of the levels that both give as values. Among 14 dopants, 27 pairs of those levels have the same charges and lie at least 5% of the gap apart in some functional, and both put 20 of these pairs in the same order. That leaves out any level that one of them doesn't settle, on which they may agree less. On whether a dopant can turn positive, negative, both or neither anywhere in the gap, they agree for 20 of the 21 whose stable charges both give. DD-RSH-CAM has too few of those levels to be compared.", "The remaining notes are on the crystal's structure and ground state.", "In r²SCAN+rVV10, a gap as narrow as this crystal's is often half the real one, or less."]}, "run_times": {"this_property": ["Our DFT code, r²SCAN single point, 2 runs (2 atoms): 2 s (6×6×6 k-mesh) and 6 s (9×9×9 k-mesh) on 4 vCPUs (AMD EPYC 9R45).", "Our DFT code, r²SCAN single point with band energies, 4 runs (2 atoms, 7×7×7 k-mesh): from 3 s (bands at 2 k-points) to 5 s (bands at 4 k-points) on 4 vCPUs, summing to 16 s.", "Our DFT code, HSE06 single point with band energies, 2 runs (2 atoms, 7×7×7 k-mesh): 5 s (bands at 1 k-point) and 17 s (bands at 2 k-points) on 16 vCPUs (AMD EPYC).", "Our DFT code, r²SCAN DFPT permittivity and Born charges with their ground state (2 atoms, 5×5×5 k-mesh): 16 s on 4 vCPUs (Intel Xeon Platinum 8488C).", "Our DFT code, r²SCAN DFPT Γ-point phonons with their ground state (2 atoms, 5×5×5 k-mesh): 31 s on 4 vCPUs (Intel Xeon Platinum 8259CL).", "pydefect, finite-size charge corrections, 17 runs: 2 to 4 s each on 4 vCPUs (AMD EPYC), summing to 45 s.", "Its runs, timed or not, include those on the perfect crystal, and any on an element, but not those behind its hull of competing phases."]}}